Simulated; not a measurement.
{"series": "Exchange of OEt in M(OEt)3 with H2S, in the gas", "what_changes": "the central atom, M", "about": "These values are gathered from the members' own records, and the series may have further members that aren't given here. A pair of members is compared in the methods that have both. The methods disagree on it if two put it in opposite orders, each by more than any stated margin, and it's otherwise too close to tell if one is within that margin. Signs are counted likewise. A percentage is null where the mean size is within the margin. Agreement between methods doesn't show that they're right.", "quantities": [{"quantity": "the reaction's enthalpy at 298 K, in kJ/mol", "methods_and_checks": ["Single points, in Gaussian bases, on PBE0-D3(BJ) structures, with shared vibrational and spin–orbit terms. CCSD(T) is in a triple-zeta basis, with MP2's correction to quadruple zeta. A member may never have been made. The check that follows covers only the members that are marked as within it. On 30 measured exchange enthalpies (nearly all the mean, per ligand, of replacing all of a centre's halides, methyls or hydrides with HF or water), ωB97M-V is off by a mean of 5 kJ/mol (11%), and passes the marks that were set beforehand."], "members": [{"member": "B(OEt)3", "ωB97M-V": 71.8, "PBE0-D3(BJ)": 62.1, "r²SCAN-D4": 67.5, "ωB97M(2)": 69.4, "CCSD(T)": 71.6}, {"member": "Al(OEt)3", "ωB97M-V": 24.0, "PBE0-D3(BJ)": 15.4, "r²SCAN-D4": 22.1, "ωB97M(2)": 22.1, "CCSD(T)": 24.8}, {"member": "Ga(OEt)3", "ωB97M-V": -32.9, "PBE0-D3(BJ)": -39.8, "r²SCAN-D4": -33.5, "ωB97M(2)": -31.3, "CCSD(T)": -29.8}, {"member": "In(OEt)3", "ωB97M-V": -61.1, "PBE0-D3(BJ)": -67.4, "r²SCAN-D4": -58.5, "ωB97M(2)": -58.6, "CCSD(T)": -58.2}], "agreement": {"margin": 4.0, "all methods": {"on_each_member's_sign": {"agree": 4, "disagree": 0}, "on_each_pair's_order": {"agree": 6, "disagree": 0}}, "PBE0-D3(BJ) against ωB97M-V": {"on_each_member's_sign": {"agree": 4, "disagree": 0}, "on_each_pair's_order": {"agree": 6, "disagree": 0}, "mean_difference": -7.88, "mean_absolute_difference_as_percent_of_the_mean_size": 16.6, "mean_absolute_difference_in_changes_between_members_as_percent_of_their_mean_size": 2.6}, "r²SCAN-D4 against ωB97M-V": {"on_each_member's_sign": {"agree": 4, "disagree": 0}, "on_each_pair's_order": {"agree": 6, "disagree": 0}, "mean_difference": -1.05, "mean_absolute_difference_as_percent_of_the_mean_size": 5.0, "mean_absolute_difference_in_changes_between_members_as_percent_of_their_mean_size": 4.8}, "ωB97M(2) against ωB97M-V": {"on_each_member's_sign": {"agree": 4, "disagree": 0}, "on_each_pair's_order": {"agree": 6, "disagree": 0}, "mean_difference": -0.05, "mean_absolute_difference_as_percent_of_the_mean_size": 4.4, "mean_absolute_difference_in_changes_between_members_as_percent_of_their_mean_size": 4.0}, "CCSD(T) against ωB97M-V": {"on_each_member's_sign": {"agree": 4, "disagree": 0}, "on_each_pair's_order": {"agree": 6, "disagree": 0}, "mean_difference": 1.65, "mean_absolute_difference_as_percent_of_the_mean_size": 3.7, "mean_absolute_difference_in_changes_between_members_as_percent_of_their_mean_size": 2.6}}}, {"quantity": "the saddle point's enthalpy over the separate reactants at 298 K, in kJ/mol", "methods_and_checks": ["Single points, in Gaussian bases, on PBE0-D3(BJ) structures, with shared vibrational and spin–orbit terms. CCSD(T) is in a triple-zeta basis, with MP2's correction to quadruple zeta. A member may never have been made. The check that follows covers only the members that are marked as within it. A check on 9 measured activation energies (of β-hydride elimination from alkyls of B, Al and Ga, and of the decay of SiH4, Si2H6 and GeH4) missed its marks, as only 5 gave a saddle in PBE0. With ωB97M-V added for such saddles, 9 of the same cases give one, and ωB97M-V is off by a mean of 10 kJ/mol (6.3%), and most on Si2H6, whose saddle lies under its products. Its changes between like molecules are 83% off, and too few are clear for a verdict. Any complex of the two reactants isn't calculated here. Where a Lewis acid meets a base such as NH3 or H2O, the barrier from their complex can be higher by 100 kJ/mol or more."], "members": [{"member": "B(OEt)3", "ωB97M-V": 115.9, "PBE0-D3(BJ)": 101.2, "r²SCAN-D4": 98.9, "ωB97M(2)": 118.7, "CCSD(T)": 119.9}, {"member": "Al(OEt)3", "note": "The saddle lies below the separate reactants, which first bind to each other. In enthalpy the saddle lies below the separate products, so parting those takes more than this barrier.", "ωB97M-V": -20.9, "PBE0-D3(BJ)": -38.0, "r²SCAN-D4": -39.6, "ωB97M(2)": -19.7, "CCSD(T)": -19.1}, {"member": "Ga(OEt)3", "note": "The saddle lies below the separate reactants, which first bind to each other.", "ωB97M-V": -18.8, "PBE0-D3(BJ)": -33.0, "r²SCAN-D4": -36.1, "ωB97M(2)": -17.7, "CCSD(T)": -17.5}, {"member": "In(OEt)3", "note": "The saddle lies below the separate reactants, which first bind to each other.", "ωB97M-V": -42.6, "PBE0-D3(BJ)": -52.1, "r²SCAN-D4": -54.7, "ωB97M(2)": -41.4, "CCSD(T)": -40.6}], "agreement": {"margin": 4.0, "all methods": {"on_each_member's_sign": {"agree": 4, "disagree": 0}, "on_each_pair's_order": {"agree": 5, "disagree": 0, "too_close_to_tell": 1}}, "PBE0-D3(BJ) against ωB97M-V": {"on_each_member's_sign": {"agree": 4, "disagree": 0}, "on_each_pair's_order": {"agree": 5, "disagree": 0, "too_close_to_tell": 1}, "mean_difference": -13.9, "mean_absolute_difference_as_percent_of_the_mean_size": 28.0, "mean_absolute_difference_in_changes_between_members_as_percent_of_their_mean_size": 4.9}, "r²SCAN-D4 against ωB97M-V": {"on_each_member's_sign": {"agree": 4, "disagree": 0}, "on_each_pair's_order": {"agree": 5, "disagree": 0, "too_close_to_tell": 1}, "mean_difference": -16.3, "mean_absolute_difference_as_percent_of_the_mean_size": 32.8, "mean_absolute_difference_in_changes_between_members_as_percent_of_their_mean_size": 4.2}, "ωB97M(2) against ωB97M-V": {"on_each_member's_sign": {"agree": 4, "disagree": 0}, "on_each_pair's_order": {"agree": 5, "disagree": 0, "too_close_to_tell": 1}, "mean_difference": 1.58, "mean_absolute_difference_as_percent_of_the_mean_size": 3.2, "mean_absolute_difference_in_changes_between_members_as_percent_of_their_mean_size": 1.1}, "CCSD(T) against ωB97M-V": {"on_each_member's_sign": {"agree": 4, "disagree": 0}, "on_each_pair's_order": {"agree": 5, "disagree": 0, "too_close_to_tell": 1}, "mean_difference": 2.27, "mean_absolute_difference_as_percent_of_the_mean_size": 4.6, "mean_absolute_difference_in_changes_between_members_as_percent_of_their_mean_size": 1.7}}}]}